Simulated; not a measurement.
{"material": "amorphous Zn₄₀Ga₃₆Al₂₄ oxide", "family": "amorphous oxide semiconductors", "design": {"base": "Zn", "second": "Ga", "second_percent": 36, "third": "Al", "third_percent": 24, "fourth": null, "fourth_percent": 0}, "nominal_atomic_percent": {"Al": 10.43, "Ga": 15.65, "O": 56.52, "Zn": 17.39}, "method": "One cell of this glass, which learned potentials quenched from the melt and DFT then relaxed. One cell's values scatter about the glass's. Springs kept the hot anions from pairing. So fast a quench leaves more disorder than a real glass has, and the composition may really crystallise or unmix. VASP then calculated the cells in r²SCAN+rVV10 at one k-point, without spin. A cell counts as relaxed if no force is over 0.15 eV/Å. A learned potential proposes how the ions follow a strain or a field, and directions in which it slides are pinned. That can leave one cell's modulus a fifth too high. The moduli are Voigt's averages, an upper bound. Neighbours are counted within 1.32 times the cation's usual distance to its three nearest anions, and their means are over the cations. The mean bond length averages each kind of bond's median. The formation energy is from the elements' crystals and molecules, whose runs had their own cutoff and k-meshes, with no correction. The electrons' responses are plain r²SCAN's. The spectrum is of independent electrons on a finer mesh, with the empty bands raised by HSE06's shift. Tauc's line is fitted where α is 30,000 to 200,000 per cm, and no gap is given where it ends well below the cells' lowest transitions. The index is at 633 nm, from ε∞ in a finite field, with that spectrum's dispersion.", "check_against_measurements": {"summary": "Against measurements on dense films and bulk glasses of oxides and oxynitrides, this method's mean error, and its root-mean-square error in a change, were: density 1% low and 5% (45 cases); Young's modulus 18% low and 21% (29 cases); index 1% high and 3% (34 cases); dielectric constant κ 3% low and 37% (76 cases); Tauc gap 13% low and 23% (31 cases, and 1 with no value). Over amorphous materials of all sorts, they were 1% high and 2% for 50 bond lengths, and 1% high and 13% for 53 coordination numbers. No formation energy or thermal conductivity was compared.", "properties": {"density": {"bar": "met", "least_change_taken_as_resolved": "12%"}, "Young's modulus": {"bar": "missed, with an error in a change of 21% (23% among films), against a bar of 11% and 64% for predicting no change", "least_change_taken_as_resolved": "26%"}, "refractive index": {"bar": "missed, with an error in a change of 4.1% among films, against a bar of 3.5% and 19% for predicting no change", "least_change_taken_as_resolved": "7%"}, "dielectric constant κ": {"bar": "missed, with an error in a change of 37% (45% among films), against a bar of 15% and 90% for predicting no change", "least_change_taken_as_resolved": "57%"}, "mean bond length": {"bar": "missed, with an error in a change of 2.7% among films, against a bar of 2% and 22% for predicting no change", "least_change_taken_as_resolved": "4%"}, "mean coordination number": {"bar": "missed, with an error in a change of 13% (15% among films), against a bar of 10% and 69% for predicting no change", "least_change_taken_as_resolved": "17%"}}}, "atoms_in_the_cell": {"Al": 11, "Ga": 15, "O": 56, "Zn": 17}, "density_g_per_cm3": 4.724, "youngs_modulus_gpa": 105.825, "mean_coordination": 4.326, "mean_bond_length_angstrom": 1.9, "formation_energy_ev_per_atom": -2.172, "static_dielectric_constant": 10.455, "refractive_index": 1.852, "bulk_modulus_gpa": 93.023, "shear_modulus_gpa": 40.379, "electronic_dielectric_constant": 3.333, "hse06_gap_between_levels_at_gamma_ev": 3.509, "failures": [], "structure_from_the_learned_potential": {"cubic_cell_side_angstrom": 10.577, "positions_angstrom": {"Al": [[3.909, 8.974, 8.517], [1.965, 10.046, 6.17], [8.12, 7.167, 2.173], [9.074, 0.087, 5.809], [8.821, 7.416, 9.446], [9.256, 1.682, 3.157], [0.82, 5.631, 10.559], [2.633, 6.512, 8.059], [0.31, 8.069, 1.268], [5.039, 0.199, 5.632], [6.448, 9.447, 10.37]], "Ga": [[3.221, 2.292, 5.149], [0.725, 4.312, 6.681], [6.296, 5.539, 5.879], [9.263, 4.4, 1.514], [2.822, 6.047, 2.179], [1.173, 7.448, 4.401], [4.564, 9.031, 2.609], [5.753, 6.206, 2.933], [3.634, 0.756, 0.632], [9.228, 6.917, 6.504], [5.225, 3.114, 7.678], [4.902, 3.639, 1.412], [7.124, 0.6, 7.96], [6.837, 5.22, 10.421], [0.62, 2.144, 0.841]], "O": [[5.285, 4.309, 10.274], [4.276, 7.204, 2.33], [8.191, 0.958, 1.922], [3.249, 10.181, 2.039], [6.841, 6.51, 1.172], [4.498, 1.796, 6.429], [7.325, 4.177, 5.184], [4.951, 6.23, 4.8], [7.099, 7.288, 3.598], [9.204, 8.506, 1.916], [2.317, 8.104, 8.74], [3.708, 9.927, 6.923], [3.223, 4.454, 1.406], [5.442, 4.88, 7.327], [9.666, 5.101, 6.157], [8.013, 3.858, 0.31], [3.78, 10.442, 9.617], [2.034, 5.601, 6.657], [8.09, 8.85, 10.126], [4.058, 3.625, 4.323], [2.303, 1.999, 0.226], [0.322, 4.058, 0.686], [5.476, 8.519, 9.262], [9.212, 3.39, 3.018], [7.318, 7.054, 6.407], [2.032, 5.962, 3.827], [2.163, 8.368, 5.589], [10.287, 2.889, 7.358], [4.204, 7.234, 7.49], [9.836, 1.456, 10.323], [7.58, 6.21, 9.052], [0.378, 9.397, 0.122], [9.065, 1.686, 4.963], [3.638, 2.878, 8.543], [0.241, 10.36, 5.475], [9.261, 5.889, 2.575], [0.332, 1.284, 2.519], [2.626, 0.574, 4.822], [1.548, 6.773, 1.119], [6.014, 4.386, 2.665], [9.996, 7.42, 4.922], [5.02, 1.813, 1.333], [6.82, 0.547, 9.781], [9.805, 7.772, 8.008], [8.235, 9.741, 4.642], [9.971, 6.679, 10.56], [1.971, 5.362, 9.279], [4.959, 9.219, 4.48], [6.387, 10.178, 6.633], [8.908, 0.325, 7.528], [5.944, 9.58, 1.502], [5.764, 1.182, 4.225], [1.352, 0.216, 7.789], [6.978, 2.457, 7.73], [0.945, 8.677, 2.953], [1.596, 3.165, 5.473]], "Zn": [[7.844, 1.964, 0.091], [8.42, 3.199, 6.605], [6.827, 8.566, 5.108], [6.315, 0.705, 2.468], [6.029, 6.969, 8.179], [5.958, 3.087, 4.204], [3.253, 5.153, 5.131], [10.365, 1.276, 8.474], [1.692, 10.543, 3.13], [9.669, 8.991, 3.743], [8.987, 4.903, 4.26], [9.204, 10.182, 0.591], [0.383, 1.762, 5.581], [3.118, 3.893, 10.036], [3.08, 1.095, 8.283], [0.717, 9.111, 8.85], [4.05, 7.894, 5.645]]}}, "structure_relaxed_by_dft": {"cubic_cell_side_angstrom": 10.56, "positions_angstrom": {"Al": [[3.908, 8.96, 8.496], [1.953, 10.019, 6.154], [8.107, 7.164, 2.158], [9.046, 0.086, 5.802], [8.808, 7.418, 9.422], [9.237, 1.69, 3.174], [0.805, 5.628, 10.532], [2.623, 6.514, 8.041], [0.317, 8.065, 1.27], [5.027, 0.189, 5.641], [6.435, 9.423, 10.359]], "Ga": [[3.229, 2.288, 5.152], [0.731, 4.31, 6.698], [6.288, 5.539, 5.858], [9.252, 4.401, 1.512], [2.811, 6.024, 2.167], [1.157, 7.414, 4.394], [4.553, 9.005, 2.607], [5.746, 6.183, 2.916], [3.642, 0.743, 0.622], [9.199, 6.916, 6.497], [5.214, 3.13, 7.704], [4.918, 3.62, 1.381], [7.11, 0.595, 7.96], [6.845, 5.204, 10.374], [0.618, 2.138, 0.852]], "O": [[5.3, 4.265, 10.209], [4.266, 7.182, 2.31], [8.175, 0.971, 1.936], [3.239, 10.156, 2.03], [6.837, 6.494, 1.15], [4.5, 1.785, 6.445], [7.326, 4.176, 5.174], [4.933, 6.221, 4.78], [7.09, 7.273, 3.586], [9.191, 8.503, 1.908], [2.319, 8.1, 8.732], [3.702, 9.902, 6.899], [3.238, 4.436, 1.39], [5.45, 4.895, 7.331], [9.643, 5.093, 6.173], [8.025, 3.845, 0.28], [3.787, 10.437, 9.577], [2.023, 5.622, 6.635], [8.079, 8.845, 10.105], [4.07, 3.621, 4.32], [2.304, 1.988, 0.233], [0.337, 4.053, 0.681], [5.458, 8.488, 9.264], [9.204, 3.396, 3.025], [7.295, 7.058, 6.396], [2.013, 5.923, 3.813], [2.148, 8.342, 5.583], [10.276, 2.878, 7.368], [4.191, 7.226, 7.472], [9.81, 1.451, 10.318], [7.592, 6.199, 9.006], [0.392, 9.391, 0.126], [9.058, 1.694, 4.977], [3.577, 2.911, 8.496], [0.227, 10.328, 5.462], [9.263, 5.9, 2.567], [0.321, 1.273, 2.53], [2.606, 0.576, 4.822], [1.542, 6.764, 1.105], [6.031, 4.362, 2.641], [9.952, 7.401, 4.899], [5.039, 1.794, 1.322], [6.787, 0.544, 9.782], [9.799, 7.787, 7.994], [8.206, 9.751, 4.61], [9.941, 6.669, 10.538], [1.949, 5.359, 9.245], [4.944, 9.207, 4.474], [6.376, 10.142, 6.632], [8.895, 0.309, 7.524], [5.946, 9.548, 1.508], [5.736, 1.175, 4.234], [1.35, 0.217, 7.761], [6.97, 2.46, 7.738], [0.952, 8.652, 2.948], [1.605, 3.165, 5.487]], "Zn": [[7.801, 1.959, 0.103], [8.41, 3.219, 6.619], [6.814, 8.559, 5.09], [6.315, 0.685, 2.49], [6.005, 6.94, 8.171], [5.968, 3.078, 4.198], [3.241, 5.137, 5.127], [10.349, 1.264, 8.476], [1.691, 10.527, 3.128], [9.657, 8.993, 3.734], [8.991, 4.92, 4.257], [9.195, 10.175, 0.595], [0.396, 1.751, 5.605], [3.071, 3.872, 10.027], [3.08, 1.105, 8.246], [0.714, 9.102, 8.834], [4.037, 7.876, 5.628]]}}, "run_times": ["melt and quench on the learned potential PET-MAD-S 1.6 (with VASP's single points, to correct its pressure), 6 runs (99 to 101 atoms): 2,902 to 4,891 s each on 16 vCPUs (AMD EPYC, Intel Xeon).", "r²SCAN+rVV10 relaxation in VASP, 6 runs (99 to 101 atoms): 536 to 1,684 s each on 16 vCPUs (AMD EPYC, Intel Xeon).", "r²SCAN response to a field in VASP, 4 runs (99 to 101 atoms): 1,951 to 2,437 s each on 16 vCPUs (AMD EPYC).", "r²SCAN+rVV10 force constants in VASP, 4 runs (99 to 101 atoms): 1,089 to 1,600 s each on 16 vCPUs (AMD EPYC, Intel Xeon).", "r²SCAN+rVV10 elastic constants in VASP, 6 runs (99 to 101 atoms): 1,685 to 3,223 s each on 16 vCPUs (AMD EPYC, Intel Xeon).", "HSE06 levels in VASP, 4 runs (99 to 101 atoms): 238 to 378 s each on 16 vCPUs (AMD EPYC).", "r²SCAN optical spectrum in VASP, 4 runs (99 to 101 atoms): 1,445 to 2,425 s each on 16 vCPUs (AMD EPYC)."]}